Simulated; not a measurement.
{"formula": "NaReO2F2", "space_group": "Cmcm", "property": "band gap", "method": {"name": "HSE06, without phonons or spin–orbit coupling", "program": "dft", "known_error": "In our tests HSE06 left no gap in two magnets that are measured to have one of about 1 eV or more."}, "notes": ["The calculation keeps the crystal's symmetry, so it could miss a gap that needs orbitals or charges to order, or atoms to pair.", "Spin–orbit coupling, which is left out, can open a gap in a partly filled 4d or 5d shell.", "An atomic sphere holds only a third to three quarters of a 4d or 5d ion's spin.", "The remaining notes are on the crystal's structure and ground state.", "Without a U, r²SCAN can turn an insulating oxide or halide with moments into a metal.", "r²SCAN can give a metal moments that are too large, or that the real one lacks, and can choose the wrong order."], "structure": {"cell": {"a": 3.742, "b": 15.623, "c": 5.47}, "sites": [["Na", "4c", 0, 0.3012, 0.25], ["Re", "4c", 0, 0.0788, 0.25], ["O", "4a", 0, 0, 0], ["O", "4c", 0, 0.5883, 0.25], ["F", "8f", 0, 0.1766, 0.0055]], "relaxed_in": "r²SCAN", "starting_structure": "a guess, made by putting other elements into another crystal's structure, and relaxing or resizing it with learned potentials"}, "values": {"band_gap_eV": 0.0, "sizes_of_the_largest_moments_within_atomic_spheres_μB": {"Re": 0.6}}, "ground_state": {"method": "r²SCAN", "program": "dft", "energy_above_hull_meV_per_atom": 0, "band_gap_eV": 0.0, "band_gap_with_spin_orbit_eV": 0.0, "magnetic_order": "antiferromagnetic"}, "run_times": {"this_property": ["HSE06 single point with band energies (12 atoms, 135 k-points, bands at 8 k-points, spin-polarised): 81 s on 16 vCPUs (AMD EPYC).", "PBEsol+U single point, 4 runs (12 atoms, 36 k-points, spin-polarised): 8 to 11 s each on 4 vCPUs, summing to 39 s.", "PBEsol+U search for the lowest filling of the orbitals (12 atoms, 36 k-points, spin-polarised, light settings): 16 s on 4 vCPUs (AMD EPYC).", "HSE06 single point with band energies (12 atoms, 135 k-points, bands at 8 k-points, spin-polarised): 5.1 min on 16 vCPUs (Intel Xeon).", "Together these used 1.8 vCPU-hours."]}}